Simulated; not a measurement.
{"formula": "LiO2", "space_group": "Pbca", "property": "lattice thermal conductivity", "of": {"temperature_K": 300}, "method": {"name": "the phonons' Boltzmann equation with three-phonon, four-phonon and isotope scattering but none by spins, and wave-like tunnelling between branches, on forces from r²SCAN", "program": "The DFT code, phono3py 4.13 and FourPhonon 1.3, with our own scripts for the force constants", "known_error": "In our tests near 300 K, some in PBEsol, crystals that were too anharmonic for this method or had imaginary modes came out at 0.3 to 4 times the measured value."}, "notes": ["The forces are those of the antiferromagnetic state that was calculated, at 0 K. Heat that the spins carry is left out, and so is their scattering of phonons. That scattering would lower the lattice's part, above all where the spins are disordered. In our test at 300 K, MnF₂, MnO and MnTe, and NiO and Fe₂O₃ with a U, came out at 0.7 to 1.4 times their measured conductivities, but Cr₂O₃ at 3.4 times.", "Wavevectors q are in the reciprocal axes of the conventional cell.", "The remaining notes are on the crystal's structure and ground state.", "Where the moments lie on non-metals, the gap in r²SCAN can be far narrower than a hybrid functional's.", "r²SCAN can choose the wrong magnetic order, or give one to a crystal that really has none."], "caution": "Some of these results are doubtful; see the notes after them.", "structure": {"cell": {"a": 4.797, "b": 4.857, "c": 4.929}, "sites": [["Li", "4a", 0, 0, 0], ["O", "8c", 0.0882, 0.0932, 0.451]], "relaxed_in": "r²SCAN", "starting_structure": "a guess, made by putting other elements into another crystal's structure, and relaxing or resizing it with learned potentials"}, "values": {"conductivity_W_per_m_K": null}, "ground_state": {"method": "r²SCAN", "program": "dft", "energy_above_hull_meV_per_atom": 79, "magnetic_order": "antiferromagnetic", "kind_of_order_is_decided_in_this_method": false}, "notes_on_the_results": {"notes": ["The conductivity isn't settled, since at 300 K the calculated widths of its phonons are on average 48.6% of their frequencies, counting none as over 100%, and we trust this perturbation theory only up to 8%. Without four-phonon scattering, whose calculated rates are unsure once they are so high, the mean width would be 11.1%. The fitted force constants give no imaginary phonon.", "The solution itself came to 0.99 W/(m K), as a mean over directions. That and the figures below may be far off, and count as no values. In our tests, crystals that were too anharmonic mostly came out at 0.4 to 0.9 times their measured conductivities, but CuI at 4 times. The force constants were fitted to the forces in 118 randomly displaced supercells, without the long-range forces of Born charges, which couldn't be calculated.", "By direction, the solution came to 1.20 W/(m K) along a, 1.36 along b and 0.41 along c.", "The heat capacity is 3.42 MJ/(m³ K). In displacements as large as classical thermal motion's, the cubic forces are 27% of the harmonic ones. The strongest bonds set that figure, which says little of a loosely held atom. Over all the modes, most of which carry little heat, the phonons' widths are on average 48.6% of their frequencies, and would be 11.1% without four-phonon scattering. Four-phonon collisions make 44% of the scattering of those that carry the heat.", "Half of the heat is carried by phonons below 72 cm⁻¹, and nine tenths below 285, in a spectrum that reaches 1232 and whose widest gap runs from 445 to 1133. Half is carried by free paths of over 1.1 nm, in modes that hold 0.63% of the heat capacity. Half is carried by phonons that are faster than 3.6 km/s, and half by those that live longer than 0.27 ps. These medians follow whichever modes still carry the heat, so more scattering can raise them. Those figures are of the mean over directions. In the worst one, half of the heat is carried by modes that hold 1.0% of the heat capacity, and the carriers' velocities have a median component that way of 2.0 km/s, and their lifetimes a median of 0.14 ps. In the best, those are 1.0%, 2.8 km/s and 0.16 ps.", "By frequency, in steps of 50 cm⁻¹ from zero, the shares of the heat are 39, 20, 4, 7, 12, 13 and 3%, with 2% above 350. By branch, counted from the lowest at each wavevector, the first 6 carry 8, 43, 8, 1, 1 and 0%, and the other 30 together 38%.", "These are the 8 modes with the largest shares of the heat on this mesh of 729 wavevectors, each with its number of equivalent wavevectors, its frequency, speed and lifetime, and their joint share: branch 2 at q = (1/9, 0, 0), ×2, 36 cm⁻¹, 4.6 km/s, 9.4 ps, 9.8%; branch 2 at q = (0, 1/9, 0), ×2, 34 cm⁻¹, 4.4 km/s, 7.4 ps, 7.2%; branch 2 at q = (1/9, 1/9, 0), ×4, 48 cm⁻¹, 4.3 km/s, 4.2 ps, 6.6%; branch 2 at q = (1/9, 0, 1/9), ×4, 39 cm⁻¹, 4.3 km/s, 2.4 ps, 3.7%; branch 2 at q = (1/9, 1/9, 1/9), ×8, 50 cm⁻¹, 4.1 km/s, 1.2 ps, 3.0%; branch 2 at q = (0, 1/9, 1/9), ×4, 37 cm⁻¹, 4.2 km/s, 1.7 ps, 2.5%; branch 3 at q = (0, 1/9, 0), ×2, 57 cm⁻¹, 7.2 km/s, 0.61 ps, 1.5%; branch 2 at q = (2/9, 0, 1/9), ×4, 72 cm⁻¹, 4.3 km/s, 1.2 ps, 1.4%. The modes nearest Γ also stand for the longer waves that the mesh misses, so their shares, and those of the lowest frequencies, depend on the mesh. The four-phonon rates are sampled at random, so the lifetime and share of a mode that is scattered mostly that way can be far off.", "It would be 97% higher without four-phonon scattering, the same with one isotope of each element, and the same by relaxation times, which treat every collision as resisting the flow. The rise without four-phonon scattering is more than those collisions' share suggests, partly since it rests on modes with little other scattering, which are sampled coarsely. Tunnelling between modes gives 62% of it, or 0.62 W/(m K), which is left out of the shares of the heat above. Our own correction for the longest sound waves, which phono3py's mesh samples poorly, gives 6% of the conductivity. In grains of 100 nm, whose walls scatter every phonon, it is 0.96 W/(m K), or 97% as much. That includes 0.62 W/(m K) of tunnelling, which was calculated again with the walls' scattering added to the modes' widths. Of the heat in those grains, tunnelling aside, half is carried below 77 cm⁻¹ and nine tenths below 288, and the lowest three branches carry 55%. With tunnelling, the conductivity within such a grain is 1.14 W/(m K) along a, 1.32 along b and 0.41 along c. Tunnelling isn't calculated again for the mean values without four-phonon scattering and with one isotope of each element, but is held at 0.62 W/(m K).", "By the fitted force constants, the lowest optical mode at Γ is 99 cm⁻¹, with 67% of its kinetic energy on O and 33% on Li; and the lowest mode of the waves that double the cell, at q = (0, 0, 1/2), is 50 cm⁻¹, moving the atoms mostly along a, with 73% of its kinetic energy on O and 27% on Li. A mode can be low because its atoms are heavy, so these shares needn't show which atom is held most loosely.", "At 300 K its phonons are strongly damped. Heat then also shifts their frequencies, which is left out, and can change the value by a third or more. The widths and the four-phonon share may be too high, and the conductivity too low, since the crystal has stiff bonds, with phonons up to 1232 cm⁻¹, and where such bonds swing, as in a molecular ion, this method can overstate four-phonon scattering.", "A separate calculation of its harmonic spectrum, by frozen waves, found no imaginary mode at its own wavevectors.", "The remaining notes are on the crystal's structure and ground state.", "The crystal's relaxation began in space group Pa-3 with 12 atoms in the primitive cell, and didn't keep that symmetry.", "Another structure of this formula, one from the Materials Project in space group Pnnm, lies 39 meV per atom below the crystal.", "The magnetic order is undecided, since the lowest states are too close to rank with confidence."]}, "run_times": {"this_property": ["Drawing of randomly displaced supercells: 2 s on 4 vCPUs (AMD EPYC).", "r²SCAN single point, 122 runs (spin-polarised): from 15 s (36 atoms, 48 k-points) to 3.5 min (60 atoms, 45 k-points) on 16 vCPUs, summing to 2.0 h.", "PBEsol single point (12 atoms, 96 k-points, spin-polarised): 7 s on 4 vCPUs (Intel Xeon).", "PBEsol single point (12 atoms, 784 k-points, spin-polarised): 10 s on 16 vCPUs (Intel Xeon).", "PBEsol relaxation, 3 runs (12 atoms, 320 k-points, spin-polarised): from 4 s (2 steps) to 14 s (12 steps) on 16 vCPUs (AMD EPYC), summing to 31 s.", "PBEsol single point with band energies (12 atoms, 784 k-points, bands at 354 k-points, spin-polarised): 8 s on 16 vCPUs (AMD EPYC).", "phono3py and FourPhonon, phonon Boltzmann transport with three-phonon scattering and randomly sampled four-phonon processes, after a fit of force constants to given forces (12 atoms, 729 three-phonon q-points): 4.9 min on 16 vCPUs (AMD EPYC).", "Together these used 34 vCPU-hours."]}}